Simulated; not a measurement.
{"formula": "C15H17ClN2O", "space_group": "P-1", "property": "spin–orbit splittings at the band edges", "method": {"name": "r²SCAN with spin–orbit coupling", "program": "dft", "known_error": "In our tests on 11 semiconductors with no atom heavier than tellurium, r²SCAN's split-off energies were typically 5% under the measured ones (in Carrier and Wei, arXiv:cond-mat/0403409), while its gaps are usually too narrow, and its spin splittings have had only one test against measurement (Sakano et al., arXiv:1205.3005)."}, "notes": ["The bands, and so the gap, were made self-consistent with spin–orbit coupling, with no atom moved.", "The crystal has an inversion, which with time reversal keeps every level twofold, so no band's spins are split.", "Coordinates of k are in the reciprocal axes of the conventional cell."], "caution": "The crystal's structure or ground state is in some doubt; see the notes after the results.", "values": {"r²SCAN_gap_without_the_coupling_eV": 1.73, "r²SCAN_gap_with_the_coupling_eV": 1.73, "valence_top_at": "near k = (0, 0.5, 0.46)", "conduction_bottom_at": "Γ", "valence_spin_splitting_meV": 0, "valence_spin_splitting_coefficient_α_eV_Å": 0, "conduction_spin_splitting_meV": 0, "conduction_spin_splitting_coefficient_α_eV_Å": 0}, "structure": {"cell": {"a": 6.856, "b": 9.371, "c": 11.215, "alpha": 67.72, "beta": 82.97, "gamma": 76.04}, "sites": [["C", "2i", 0.0449, 0.0681, 0.1968], ["C", "2i", 0.1205, 0.8935, 0.2445], ["C", "2i", 0.1588, 0.8174, 0.1568], ["C", "2i", 0.1772, 0.6463, 0.5837], ["C", "2i", 0.1912, 0.6696, 0.4547], ["C", "2i", 0.2239, 0.4732, 0.8122], ["C", "2i", 0.2273, 0.4953, 0.6807], ["C", "2i", 0.2351, 0.6588, 0.1768], ["C", "2i", 0.2546, 0.5362, 0.4166], ["C", "2i", 0.2698, 0.6104, 0.0623], ["C", "2i", 0.2788, 0.3238, 0.9035], ["C", "2i", 0.2893, 0.3622, 0.6428], ["C", "2i", 0.2995, 0.3882, 0.5098], ["C", "2i", 0.3367, 0.1921, 0.8657], ["C", "2i", 0.3427, 0.2105, 0.7375], ["H", "2i", 0.1149, 0.9047, 0.7754], ["H", "2i", 0.0614, 0.1189, 0.0924], ["H", "2i", 0.1212, 0.9042, 0.4194], ["H", "2i", 0.1291, 0.7486, 0.6115], ["H", "2i", 0.1276, 0.123, 0.2387], ["H", "2i", 0.1253, 0.6007, 0.0374], ["H", "2i", 0.1334, 0.8932, 0.0572], ["H", "2i", 0.1816, 0.5762, 0.8394], ["H", "2i", 0.2804, 0.3071, 1.0046], ["H", "2i", 0.3085, 0.0753, 0.4301], ["H", "2i", 0.3171, 0.9507, 0.5692], ["H", "2i", 0.3408, 0.4324, 0.2827], ["H", "2i", 0.3479, 0.2874, 0.4797], ["H", "2i", 0.3722, 0.4957, 0.0834], ["H", "2i", 0.3278, 0.6982, 0.9791], ["H", "2i", 0.378, 0.0749, 0.9381], ["H", "2i", 0.3896, 0.1084, 0.709], ["O", "2i", 0.2244, 0.019, 0.5007], ["N", "2i", 0.1433, 0.8275, 0.3714], ["N", "2i", 0.2796, 0.5411, 0.2888], ["Cl", "2i", 0.4837, 0.2004, 0.2669]], "relaxed_in": "r²SCAN+rVV10", "starting_structure": "a measured one from the Crystallography Open Database"}, "ground_state": {"method": "r²SCAN+rVV10", "program": "dft", "energy_above_hull_meV_per_atom": 143, "magnetic_order": "none"}, "notes_on_the_results": {"notes": ["Without the coupling, neither edge is a threefold level that lies clear of the other bands, so no split-off energy is given.", "The remaining notes are on the crystal's structure and ground state.", "Its volume ends 6% smaller than in the measured structure from which it began. The calculation leaves out thermal and zero-point expansion.", "In our tests on crystals of molecules, so narrow a gap in r²SCAN+rVV10 was typically 25 to 40% narrower than HSE06's, which may itself be too narrow."]}, "run_times": {"this_property": ["r²SCAN single point, 2 runs (72 atoms): 6 s (18 k-points) and 21 s (72 k-points) on 16 vCPUs (AMD EPYC).", "r²SCAN single point with band energies, 2 runs (72 atoms, 18 k-points): 12 s (bands at 31 k-points) and 26 s (bands at 81 k-points) on 16 vCPUs (AMD EPYC).", "r²SCAN+SOC single point with band energies (72 atoms, 18 k-points, with a search for the band edges over many further k-points): 20 s on 16 vCPUs (AMD EPYC).", "Together these used 23 vCPU-minutes."]}}